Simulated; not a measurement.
{"formula": "AgRhO2", "space_group": "R-3m", "property": "point defect", "of": {"defect": "Fe on Rh's site"}, "method": {"name": "r²SCAN supercell at one k-point, searched from several starting structures in PBEsol, corrected for its size, and set against HSE06's band edges", "program": "VASP 6.6.1, with our DFT code for the band edges and the permittivity, and pydefect 0.10.1 for the correction", "known_error": "Twenty-nine levels of Ti to Cu, nearly all in tetrahedral semiconductors, were 0.2 eV from measured ones on average, but both in gaps of over 3.5 eV were 0.8 too high; formation energies were 0.5 eV off for Schottky and Frenkel pairs, nearly all in halides, and a like calculation of neutral oxygen vacancies was 0.8 eV off."}, "notes": ["Charges from +3 to −3 were calculated, in a supercell of 72 atoms whose images lie 9.9 Å apart. There, at one mean-value k-point, away from Γ, VASP relaxed 32 defect structures with PBEsol, and then, with r²SCAN, the best at each charge that the defect held. A relaxation stops, often at its first step in the second functional, once it is predicted to gain under 4 meV more in the first or 8 meV in the second, and that gain is counted. One that runs out of steps may have up to 50 meV left. The size correction (after Kumagai and Oba) uses a static permittivity of 11.8 to 12.4 by axis.", "Only the nearest neighbours are listed, so longer bonds may be left out.", "The remaining notes are on the crystal's structure and ground state.", "r²SCAN puts Cu's and Ag's filled d levels too high, so such a compound's gap is typically 0.8 to 1.5 eV too narrow, and can close."], "caution": "Some of these results are doubtful; see the notes after them.", "structure": {"cell": {"a": 3.075, "c": 18.684}, "sites": [["Ag", "3a", 0, 0, 0], ["Rh", "3b", 0, 0, 0.5], ["O", "6c", 0, 0, 0.1126]], "relaxed_in": "r²SCAN", "starting_structure": "a calculated one from the Materials Project"}, "values": {"stable_charges": null, "transition_levels": null, "formation_energy_with_fermi_level_at_valence_band_top_eV": null, "formation_energy_with_fermi_level_in_mid_gap_eV": null}, "ground_state": {"method": "r²SCAN", "program": "our DFT code", "energy_above_hull_meV_per_atom": 0, "magnetic_order": "none"}, "notes_on_the_results": {"notes": ["The band edges are HSE06's, by our DFT code, 2.1 eV apart. Aligned by the mean electrostatic potential, HSE06's valence-band top lies 0.87 eV below r²SCAN's, and its conduction-band bottom 0.42 eV above r²SCAN's, whose gap is 0.82 eV with the supercell's settings. Unless it is said below, a deep level stays put while those edges move, so its depth changes by that edge's shift.", "The defect's levels aren't settled, since at a charge of −1 and −2 a run didn't finish or didn't settle.", "The study goes on without counting those runs of the defect, so none of the numbers below is settled. That leaves no calculated state at a charge of −1 and −2, though one there may be stable. It may lie far lower, so any formation energy below may be far too high, and any charge beyond those that were calculated is a guess. The states that are counted give no level in the gap.", "At a charge of 0, with five unpaired electrons and 84% of the atoms' spin on one Fe, it has 6 O at 2.04 Å, where Rh had 6 O at 2.04 Å.", "Formation energy, not settled: 0.23 eV with the Fermi level in mid-gap (0.23 eV at the valence-band top and 0.23 eV at the conduction-band bottom), under the conditions of growth that favour the defect most, with chemical potentials, counted from the elements at 0 K, of −2.57 eV for Fe and −0.67 eV for Rh, in equilibrium with elemental Ag, O₂ gas at 1000 K and 1 bar and solid Fe₂O₃ from the Materials Project.", "At a charge of −2 at least one starting structure didn't settle, or rearranged the whole cell, and is left out. Where Fe has a partly filled d or f shell, its levels are less sure, since r²SCAN misplaces such a shell.", "These further numbers aren't settled. A state at a charge of −1 isn't counted, since the run of another spin didn't settle. If it is counted, then by r²SCAN's own states, at +3, +2, +1, 0 and −1, the uncounted state at a charge of −1 misses being stable by 0.70 eV."]}, "run_times": {"this_property": ["Our DFT code, r²SCAN single point (4 atoms, 256 k-points): 4 s on 4 vCPUs (AMD EPYC).", "Our DFT code, HSE06 single point with band energies (4 atoms, 432 k-points, bands at 4 k-points): 52 s on 16 vCPUs (AMD EPYC).", "Our DFT code, r²SCAN single point with band energies (4 atoms, 432 k-points, bands at 4 k-points): 4 s on 4 vCPUs (AMD EPYC).", "Our DFT code, r²SCAN DFPT Γ-point phonons, permittivity and Born charges with their ground state (4 atoms, 400 k-points, further k-points of its own for the field's response): 33 s on 4 vCPUs (Intel Xeon).", "pydefect, finite-size charge corrections, 32 runs: 2 to 4 s each on 4 vCPUs, summing to 75 s.", "Its runs, timed or not, include those on the perfect crystal, and any on an element, but not those behind its hull of competing phases."]}}